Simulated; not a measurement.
{"formula": "Sc3ZnAl", "space_group": "Cmcm", "property": "orbital make-up of the electronic states", "method": {"name": "r²SCAN, with Löwdin's projections of the states", "program": "our DFT code", "known_error": "In our tests on 61 crystals, our DFT code and VASP agreed within 0.05 eV on a centre and 1 point on a share nine times in ten, but another choice of orbitals often changes a share by 10 to 60% of itself, and typically moves a centre by 0.1 eV, or by 0.3 for an early metal's d and 0.7 for a metal's p."}, "notes": ["Our DFT code projects the states on free atoms' orbitals, made orthogonal by Löwdin's method, and our own script averages over energy, so counts and shares are approximate.", "A shell's centre is the mean energy of the middle 80% of its filled states, over all its element's atoms, and its marks are the means around their 10% and 90% points. Its count includes its share of the bonds, so a formally empty shell has one too.", "In our tests against measurement (in arXiv:1505.05245 and arXiv:2007.11150), r²SCAN put the d states of Zn and Cd 1.6 to 3.2 eV too high.", "Energies are from the Fermi level, and states are counted down to −17 eV. A shell may have gaps between its marks, so its centre is a mean and needn't be a level. Weight in a distant band can pull a mark far out, and the centre too.", "Densities of states are of both spins, and are converged to about 5%, except beside narrow peaks and in dips. Those at the Fermi level are averaged over about 0.1 eV, so beside a steep edge they take in its tail.", "The rest of the states lies in shells that aren't named, such as most elements' outer s, or in no orbital, as between the atoms. Most metals' empty p shells aren't projected on, so their neighbours' counts and shares take in part of that weight.", "The d shell of Sc is wide enough to take in part of the neighbours' states, so its weight in the filled states and at the Fermi level can be too high.", "The remaining notes are on the crystal's structure and ground state.", "r²SCAN can give a metal moments that are too large, or that the real one lacks, and can choose the wrong order."], "values": {"filled_shells": {"Sc 3d": {"electrons_per_atom": 2.0, "centre_eV": -1.31, "lower_mark_eV": -3.9, "upper_mark_eV": -0.2}, "Zn 3d": {"electrons_per_atom": 9.9, "centre_eV": -7.2, "lower_mark_eV": -7.3, "upper_mark_eV": -7.2}, "Al 3p": {"electrons_per_atom": 2.9, "centre_eV": -2.09, "lower_mark_eV": -4.8, "upper_mark_eV": -0.6}}, "states_at_the_fermi_level_per_eV_per_atom": 0.61, "mean_states_per_eV_per_atom_in_ranges_from_the_fermi_level": {"−1.5 to 0 eV": 0.76, "−0.3 to 0 eV": 0.63, "0 to 0.3 eV": 0.58, "0 to 1.5 eV": 0.88}, "shares_at_the_fermi_level_percent": {"Sc 3d": 80, "Al 3p": 5, "Zn 3d": 1, "the rest": 14}, "states_at_the_fermi_level_per_eV_per_atom_of_its_element": {"Sc 3d": 0.81, "Zn 3d": 0.017, "Al 3p": 0.15}}, "structure": {"cell": {"a": 4.777, "b": 17.759, "c": 4.776}, "sites": [["Sc", "4c", 0, 0.0597, 0.25], ["Sc", "4c", 0, 0.2496, 0.25], ["Sc", "4c", 0, 0.4386, 0.25], ["Zn", "4c", 0, 0.6543, 0.25], ["Al", "4c", 0, 0.8452, 0.25]], "relaxed_in": "r²SCAN", "starting_structure": "a calculated one from the Alexandria database"}, "ground_state": {"method": "r²SCAN", "program": "our DFT code", "energy_above_hull_meV_per_atom": 41, "magnetic_order": "ferromagnetic"}, "notes_on_the_results": {"notes": ["Within 1.5 eV of the Fermi level the density of states, per eV and atom and averaged over about 0.1 eV, is highest (1.56) at the upper end of that range. Within 1.5 eV of the Fermi level it is lowest (0.42) at +0.45 eV."]}, "run_times": {"this_property": ["Our DFT code, r²SCAN single point with density of states (10 atoms, 8×8×8 k-mesh, 14×14×14 k-mesh for the density of states, spin-polarised): 97 s on 16 vCPUs (AMD EPYC)."]}}